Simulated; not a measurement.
{"property": "core-level binding energies and their shifts (XPS)", "surface": "hydroxylated monoclinic HfO₂(001), with 7.6 bridging OH per nm²", "species": "N2H4 (hydrazine), adsorbed whole. 2 of its N are each bonded to 1 Hf of the surface. It donates 1 hydrogen bond.", "structure_from": "r²SCAN+rVV10 in our DFT code relaxed it, after a search with a learned potential. It's the lowest structure found in which the adsorbate stays whole, and its reactions, which may lead lower, weren't searched for. In that functional it lies at -1.49 eV from the clean slab and the free adsorbate.", "series": ["Core levels after adsorption of N2H4 on hydroxylated HfO₂, changing its form and face", "Core levels after adsorption of N2H4 on monoclinic HfO₂(001), changing how the surface is ended"], "slab": "The slab was cut from the bulk crystal, with 4 trilayers, of which the lowest is held. Water was split on it, at places that were sought with the learned potential PET-MAD and ranked in r²SCAN+rVV10. Its back has the same ending, which is held too. Here its cell has 20 H, 72 O, 32 Hf and 2 N in all, on 1.06 nm², which makes 0.95 of the added species per nm².", "definition": "A binding energy is the energy that takes one electron out of that atom's core shell, with the other electrons relaxed and the nuclei held, as in the main line of an X-ray photoelectron spectrum (XPS). It counts from the clean face's vacuum level, with the substrate's own lines held where they are on the clean face, as spectra are aligned in practice. A measured spectrum counts from the sample's Fermi level, and so lies several eV lower, so it's the distances between the lines here, the substrate's included, that compare with one. A shift is this line less the other, so that a positive one is a higher binding energy. Its initial-state part is the change in the depth of the shell's Kohn–Sham level without a hole, and its final-state part is the rest, which is negative where the hole is better screened. Satellites, multiplets and vibrations are left out.", "method": "Plane-wave PAW DFT in VASP 6.6.1, in r²SCAN, HSE06 and PBEsol, all on that one structure, with a cutoff of 450 eV, real-space projectors, Gaussian smearing of 0.05 eV, the Γ point, and the Coulomb kernel cut off across the vacuum. The PAW files are H, O, Hf_sv_GW and N_GW. Each energy is the difference of two self-consistent total energies, with and without the hole (ΔSCF). The hole is spherical and has no spin, and the rest of the core is frozen. The runs have no spin. The electron leaves the slab. Our own classical correction turns the thin slab, with a hole in every cell, into a thick solid with one hole. It treats the hole as a charge in a layered dielectric (after Komsa and Pasquarello, Phys. Rev. Lett. 110, 095505, 2013), whose permittivity is the slab's own answer to a field in r²SCAN. With a hole the bands' fillings are held, with few or no empty bands, so VASP's warnings of too few bands and of their order are expected. The energy is minimised until a step gains under 3 meV, or for at most 16 steps (twice, if those still gain over 30), in PBEsol from the ground state's orbitals, and then in each other functional from the last one's. That aims at the state which grows out of the ground state, though where the hole pulls an empty level down, electrons can drift into it. Charges are Bader's, from critic2, and count the hole's own. They're only a rough guide to a shift, since a hole makes its atom's basin swell, and the border between two atoms of one element moves easily. So a species' gain of Bader electrons overstates what the hole draws from the slab, most of all where its atom is bonded to the surface. A bond here is a distance within about 0.4 Å of the sum of two covalent radii.", "scale": "The calculation gives only differences, so each functional is made to match one measured line of each element, which no shift depends on: N 1s at 405.52 eV in NH3 gas (as given by Jana and Herbert, 2023); Hf 4f7/2 at 14.2 eV from the Fermi level in hafnium (as given by the X-Ray Data Booklet), with HSE06 made to match r²SCAN on HfCl4 gas instead; O 1s at 539.9 eV in H2O gas (as given by Ozaki et al., 2016). ", "known_errors": "Our lab check was on OH, water and small molecules on oxides, half of them on TiO₂. r²SCAN missed 14 measured shifts between two lines of one element in one sample by 0.30 eV on average, or 11% of their mean size (HSE06 by 0.31 eV and PBEsol by 0.29 eV), and by 1.1 at most, and had the right sign in 14 of the 14 of 0.2 eV or more. It missed 4 distances between lines of unlike elements by 0.34 eV on average, or 0.16% (HSE06 by 0.26 eV and PBEsol by 0.53 eV), and by 0.5 at most. That met our own marks. It had no case like this one, with such a species on this sort of substrate, so these values' errors may be larger. A transition metal's own line in a compound is less sure: r²SCAN missed 6 measured shifts of Ti, Cr, Fe and Co between gases by 0.45 eV on average, or 18% (HSE06 by 0.30 eV). The scale of Hf is set in a metallic crystal, and carries over to other materials less well. On such scales r²SCAN's binding energies of gases were off from measurements by -0.1 to +0.1 eV for Sn, -1.2 to -0.3 eV for Ti, -1.1 to -0.3 eV for Cr, +0.3 to +0.4 eV for Fe and +0.2 to +0.9 eV for Co (at most 0.3%), and no other element was tested. A distance between such a line and another element's has that error too, and shifts between like compounds should be surer. On the molecules by which we chose the PAW files, r²SCAN's shifts differed on average from those of all-electron PySCF, whose whole core relaxes, by 0.04 eV for N (1%; 8 molecules; 0.02 eV in the final-state part alone), 0.04 eV for Hf (2%; 3 molecules; 0.25 eV in the final-state part alone) and 0.03 eV for O (2%; 8 molecules; 0.05 eV in the final-state part alone). In tests on a few insulators and semiconductors, a line moved by 0.03 eV on average and 0.16 at most with the holes twice as far apart, at the same coverage (21 holes, in PBEsol); by 0.03 eV on average and 0.10 at most with a thicker slab (9 holes, in PBEsol); by 0.01 eV on average and 0.08 at most with a finer k-mesh (15 holes, in PBEsol); by 0.03 eV on average and 0.13 at most with a cutoff of 600 eV and exact projectors (9 holes, in r²SCAN). Between our thin slabs of one compound, the distance of the substrate's own lines from each other varies by up to about 0.4 eV (0.7 in SrTiO₃). No shift of a surface species from a free molecule was checked against measurements, and such a one also has the error of the face's vacuum level. The lines are for this coverage, and include the field of the species in the other cells. In three PBEsol tests outside metals, a quarter of the coverage moved a line by 0.14 to 0.37 eV, or 14 to 27% of the species' change to the vacuum level. A line also depends on its structure: bonds 0.02 Å shorter moved one molecule's Hf 4f by 0.22 eV.", "substrate": {"about": "Its own lines are of a hole on one atom near the clean slab's middle, which is only 5 Å under its outermost atoms, moved by their initial-state shifts to the mean of that element's atoms there.", "binding_energy_eV": {"Hf 4f7/2": {"r²SCAN": 21.39, "HSE06": 21.39, "PBEsol": 21.0}, "O 1s": {"r²SCAN": 535.3, "HSE06": 535.31, "PBEsol": 535.4}}, "standard_deviation_of_those_atoms'_levels_in_r²SCAN_eV": {"Hf": 0.03, "O": 0.16}, "electronic_permittivity_in_the_slab's_middle_in_r²SCAN": 4.3, "change_of_the_vacuum_level_from_the_clean_face's_in_r²SCAN_eV": -0.99}, "lines": [{"line": "N 1s", "atom": "N1", "which_is": "N in N2H4, bonded to 2 H and N, and to Hf of the surface", "atoms_like_it_with_itself": 1, "bond_lengths_ang": {"H": [1.02, 1.03], "N": [1.44], "surface Hf": [2.45]}, "hydrogen_bonds": ["donated to O, 1.81 Å from the H"], "height_over_the_clean_face's_outermost_heavy_atom_ang": 0.7, "binding_energy_eV": {"r²SCAN": 405.74, "HSE06": 405.84, "PBEsol": 405.71}, "shifts": [{"from": "free N2H4's N bonded to 2 H and N", "eV": {"r²SCAN": -0.22, "HSE06": -0.15, "PBEsol": -0.29}, "initial-state_part_in_r²SCAN_eV": 1.73, "final-state_part_in_r²SCAN_eV": -1.95}], "in_r²SCAN": {"bader_charge_without_and_with_the_hole_e": [-0.86, -0.93], "species'_gain_of_bader_electrons_with_the_hole": 0.23, "correction_for_the_hole's_images_already_included_eV": 3.2}}, {"line": "N 1s", "atom": "N2", "which_is": "N in N2H4, bonded to 2 H and N, and to Hf of the surface", "atoms_like_it_with_itself": 1, "bond_lengths_ang": {"H": [1.02, 1.02], "N": [1.44], "surface Hf": [2.47]}, "height_over_the_clean_face's_outermost_heavy_atom_ang": 0.9, "binding_energy_eV": {"r²SCAN": 406.28, "HSE06": 406.37, "PBEsol": 406.24}, "shifts": [{"from": "free N2H4's N bonded to 2 H and N", "eV": {"r²SCAN": 0.32, "HSE06": 0.37, "PBEsol": 0.24}, "initial-state_part_in_r²SCAN_eV": 2.22, "final-state_part_in_r²SCAN_eV": -1.9}], "in_r²SCAN": {"bader_charge_without_and_with_the_hole_e": [-0.84, -0.95], "species'_gain_of_bader_electrons_with_the_hole": 0.22, "correction_for_the_hole's_images_already_included_eV": 3.22}}, {"line": "Hf 4f7/2", "atom": "Hf3", "which_is": "surface Hf bonded to 7 O, and to N of the species", "atoms_like_it_with_itself": 1, "bond_lengths_ang": {"O": "2.04 to 2.36", "species N": [2.45]}, "height_over_the_clean_face's_outermost_heavy_atom_ang": -1.3, "binding_energy_eV": {"r²SCAN": 21.63, "HSE06": 21.62, "PBEsol": 21.23}, "shifts": [{"from": "the substrate's own line", "eV": {"r²SCAN": 0.23, "HSE06": 0.24, "PBEsol": 0.22}, "initial-state_part_in_r²SCAN_eV": 0.1, "final-state_part_in_r²SCAN_eV": 0.13}], "in_r²SCAN": {"bader_charge_without_and_with_the_hole_e": [2.66, 2.79], "correction_for_the_hole's_images_already_included_eV": 2.91}}, {"line": "Hf 4f7/2", "atom": "Hf4", "which_is": "surface Hf bonded to 6 O, and to N of the species", "atoms_like_it_with_itself": 1, "bond_lengths_ang": {"O": [1.99, 2.04, 2.12, 2.14, 2.19, 2.25], "species N": [2.47]}, "height_over_the_clean_face's_outermost_heavy_atom_ang": -1.1, "binding_energy_eV": {"r²SCAN": 21.38, "HSE06": 21.38, "PBEsol": 20.99}, "shifts": [{"from": "the substrate's own line", "eV": {"r²SCAN": -0.01, "HSE06": -0.01, "PBEsol": -0.01}, "initial-state_part_in_r²SCAN_eV": -0.22, "final-state_part_in_r²SCAN_eV": 0.21}], "in_r²SCAN": {"bader_charge_without_and_with_the_hole_e": [2.62, 2.77], "correction_for_the_hole's_images_already_included_eV": 2.92}}], "agreement_of_the_functionals": {"shifts_whose_sign_they_agree_on": 3, "shifts_whose_sign_they_disagree_on": 0, "other_shifts_within_0.1_eV_of_zero_in_one_or_more": 1, "their_mean_span": "0.07 eV, or 37% of the shifts' mean size"}, "clean_face's_top_atoms'_binding_energies_in_r²SCAN_eV": ["Hf bonded to 6 O, 1.2 Å deep: 21.38", "Hf bonded to 7 O, 1.5 Å deep: 21.54"], "structure": {"about": "In Å, with z along the outward normal. The atoms with lines are numbered, and the rest of the species and the slab's nearest atoms follow.", "cell_ang": [[10.179, 0.0, 0.0], [0.0, 10.368, 0.0], [0.0, 0.0, 23.0]], "atoms": ["N1 0.00 0.00 0.00", "N2 -0.50 -1.33 0.24", "Hf3 1.34 0.28 -2.04", "Hf4 -1.60 -2.20 -1.80", "H 0.29 -1.90 0.51", "H -1.18 -1.33 0.99", "H 0.50 0.35 0.82", "H -0.82 0.59 -0.17", "O -2.35 1.39 -0.71", "H 0.91 -2.63 -1.14", "O -3.10 -1.18 -0.97", "O -0.37 -0.73 -2.50", "O 2.19 -1.22 -0.95", "O -2.17 -3.67 -3.22", "O -2.40 -3.80 -0.64", "O 0.28 -3.27 -1.52", "O 0.28 2.12 -1.49", "O 2.67 1.38 -0.62", "O -2.66 -1.15 -3.50", "O 0.60 1.03 -4.05", "O 2.89 1.47 -3.21", "H -2.81 1.67 0.09", "O 2.44 -1.19 -3.51", "H 3.27 0.72 -0.29", "H 0.91 2.80 -1.13", "H 5.95 -2.55 -0.98", "H -1.84 -4.50 -0.28", "Hf -1.59 2.99 -1.97", "Hf -3.69 0.30 -2.17", "O 2.68 -3.84 -0.73", "Hf 3.51 -2.26 -1.93", "Hf -3.67 -4.85 -2.15"]}, "run_times": ["the ground state of a slab in VASP, in PBEsol and then r²SCAN and then HSE06, with its answer to a field (126 atoms): 2,244 s on 16 vCPUs (Intel Xeon).", "a core hole of a slab in VASP, in PBEsol and then r²SCAN and then HSE06, 4 runs (126 atoms): 1,115 to 1,505 s each on 16 vCPUs (AMD EPYC, Intel Xeon)."]}